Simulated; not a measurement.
{"formula": "Mg2In", "space_group": "P-62m", "property": "surface energy and work function", "of": {"face": "(1 1 -2 0)", "terminations": ["Mg, with 2 Mg at 0.90 Å beneath it as cut", "2 Mg, with 3 In at 1.21 Å beneath it as cut"]}, "method": {"name": "r²SCAN on a slab", "program": "dft", "known_error": "In our r²SCAN tests, work functions were 0.2 eV too low on average and up to 0.7 (37 faces of 16 crystals), and five elements' mean surface energies within 21% of measurement; compounds' are untested."}, "notes": ["The surface stress is rough: in our test on one face of a metal, it went from 0.8 to 1.9 N/m with the mesh and the thickness.", "The cut breaks 20.4 Mg–Mg (3.28 to 3.29 Å) and 18.4 Mg–In (2.95 to 3.14 Å) bonds per nm², for the two new faces together.", "The slab's two sides differ, so its energy and stress are their means, and any pair of numbers is in the order of the terminations.", "The slab is bare and stoichiometric. A learned potential (PET-OMat) chose its cut and starting positions, from which r²SCAN relaxed it, with its middle held. A reconstruction may have been missed, and no other thickness was tried."], "values": {"mean_surface_energy_J_per_m2": 0.73, "work_function_eV": [3.67, 3.64], "mean_tensile_surface_stress_averaged_over_directions_N_per_m": 1.1, "outer_atoms_move_out_from_slab_middle_A": [{"Mg": 0.06}, {"Mg": -0.12}]}, "structure": {"cell": {"a": 8.31, "c": 3.406}, "sites": [["Mg", "3f", 0.3693, 0, 0], ["Mg", "3g", 0.7076, 0, 0.5], ["In", "1a", 0, 0, 0], ["In", "2d", "1/3", "2/3", 0.5]], "relaxed_in": "r²SCAN", "starting_structure": "a calculated one from the Materials Project", "slab": {"atoms": 27, "thickness_A": 12.5, "surface_cell": {"a": 3.41, "b": 14.39, "gamma": 90.0}}}, "ground_state": {"method": "r²SCAN", "program": "dft", "energy_above_hull_meV_per_atom": 0, "magnetic_order": "none"}, "notes_on_the_results": {"notes": ["Another cut of this face gives 0.78 J/m², as the mean of its two sides."]}, "run_times": {"this_property": ["The learned potential PET-OMat, first guess at the structure, which DFT may not use (9 atoms): 9 s on 4 vCPUs (AMD EPYC).", "The learned potential PET-OMat, screening and relaxations of candidate slabs, 4 runs (at most 112 atoms): from 21 s (1 face) to 98 s (9 faces) on 16 vCPUs, summing to 3.4 min.", "r²SCAN relaxation in a fixed cell, 4 runs (cell with vacuum, 4 steps): from 23 s (18 atoms, 55 k-points) to 33 s (36 atoms, 25 k-points) on 16 vCPUs (AMD EPYC), summing to 1.8 min.", "r²SCAN single point, 4 runs (cell with vacuum): from 27 s (18 atoms, 112 k-points) to 42 s (36 atoms, 49 k-points) on 16 vCPUs (AMD EPYC), summing to 2.3 min.", "r²SCAN single point, 3 runs (9 atoms): from 27 s (980 k-points) to 95 s (1,120 k-points) on 4 vCPUs (AMD EPYC), summing to 3.0 min.", "Together these used 2.2 vCPU-hours.", "These runs were for 4 cuts of its faces together."]}}